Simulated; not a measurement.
{"material": "amorphous Ti₀.₉B₀.₁O₁.₉₅ on 4H-SiC", "family": "amorphous insulators on GaN and silicon carbide", "design": {"channel": "4H-SiC", "host": "Ti", "guest": "B", "share": 0.1, "nitrogen": 0}, "what": "one cell of amorphous Ti₀.₉B₀.₁O₁.₉₅", "formula": "Ti32B4O70", "method": "Quenched from the melt with the learned potential PET-MAD, which also gave the vibrations, and relaxed with its cell in r²SCAN (our DFT code). The gap with vibrations is from one snapshot, so its difference from the gap at rest is noisy. A gap is at Γ. It passes over one filled level for every 20 anions, and up to as many empty ones that are spread over fewer than ten atoms. The number of empty levels that are passed over is 1 in r²SCAN, 0 in HSE06, and in dielectric-dependent PBE0 0 at rest and 0 in the snapshot. So those four gaps may not all end on the same level. With no empty level passed over in each, and the same filled ones, the gaps would be 3.48, 4.69, 5.66 and 5.30 eV. Our DFT code is version 0.2.0, and VASP is version 6.6.1, in our patched build r10. PET-MAD gives forces in two ways, as the gradient of its energy and by a quicker direct prediction, which needn't agree with it. This cell was quenched with the gradient, and the glasses in the method's own check against measurements with the direct forces. The optical permittivity is from r²SCAN in VASP.", "check_against_measurements": {"summary": "Barriers for holes were compared with 18 photoemission values from three groups, mostly of simple oxides on GaN. A change of insulator within one group's values was 0.63 eV off, against 1.03 eV for predicting no change, but among the metal oxides alone it was hardly better than predicting no change. Barriers for electrons failed the same check (1.6 eV off, no better than no change), and oxynitrides, the interface's own dipole and the other properties are unchecked.", "properties": {"barrier for holes": {"bar": "missed, with an error in a change of 0.63 eV, where 0.5 was allowed and predicting no change gives 1.03", "least_change_taken_as_resolved": "0.65 eV"}}, "failed": {"barrier for electrons": "an error in a change of 1.63 eV, against a bar of 0.50 and 1.60 for predicting no change"}}, "known_limit": "Against 12 measured cases on GaN and SiC, ten of this method's conduction edges were within about 0.8 eV, as often high as low. MgO's was about 3 eV too low, and that of an oxide of Al and Ti 1.5 eV too high. So a change in the barrier for electrons between insulators was no better than predicting none.", "caveats": ["By our own rule, a cell is partly crystallised if its cations' strongest Bragg peak is over half a perfect crystal's. Glassy ones have 0.15 to 0.4 of it, and some lie between.", "The hybrid's gaps of these glasses can miss those of real films by about 2 eV either way. Silica's is 9.9 eV against a measured 8.9 (Afanas'ev and Stesmans, 2000), and MgO's barriers on GaN are 2.3 eV for holes and 0.1 for electrons, against a measured 1.2 and 2.8 (Supardan and colleagues, 2019)."], "quench_ps": 14.1, "partly_crystallised": false, "density_g_cm3": 2.685, "optical_permittivity_zz": 3.7, "gap_ev": {"r2scan": 3.583, "hse06": 4.694, "dielectric_dependent_pbe0": 5.662, "dielectric_dependent_pbe0_with_vibrations": 5.297}, "cations": {"B": {"anions_around": 3.0, "median_bond_angstrom": 1.371}, "Ti": {"anions_around": 4.812, "median_bond_angstrom": 1.856}}, "largest_force_left_ev_angstrom": 0.05, "structure_from_learned_potential": {"lattice_angstrom": [[11.909, 0.0, 0.0], [0.0, 11.909, 0.0], [0.0, 0.0, 11.909]], "sites_fractional": [["Ti", 0.1734, 0.4415, 0.6592], ["Ti", 0.0127, 0.4318, 0.8931], ["B", 0.9762, 0.5376, 0.2724], ["O", 0.1954, 0.3101, 0.7418], ["O", 0.276, 0.8839, 0.6729], ["Ti", 0.9943, 0.9656, 0.6537], ["O", 0.4309, 0.9931, 0.4271], ["Ti", 0.1434, 0.7196, 0.3249], ["O", 0.2917, 0.0952, 0.336], ["O", 0.9095, 0.0119, 0.5052], ["O", 0.9281, 0.8635, 0.0847], ["O", 0.8054, 0.1635, 0.8141], ["O", 0.2852, 0.6248, 0.3341], ["Ti", 0.1783, 0.7756, 0.5749], ["O", 0.7424, 0.742, 0.5988], ["O", 0.7717, 0.2133, 0.0462], ["O", 0.5459, 0.2004, 0.9952], ["O", 0.0811, 0.513, 0.7651], ["O", 0.151, 0.7204, 0.7238], ["Ti", 0.5126, 0.3098, 0.889], ["O", 0.8946, 0.3874, 0.9991], ["Ti", 0.8923, 0.2197, 0.7083], ["O", 0.2739, 0.4494, 0.1578], ["O", 0.1326, 0.3761, 0.9641], ["O", 0.2598, 0.1083, 0.7347], ["Ti", 0.425, 0.6185, 0.8587], ["Ti", 0.0467, 0.6659, 0.8285], ["Ti", 0.3355, 0.5979, 0.4847], ["O", 0.5214, 0.654, 0.9671], ["B", 0.0905, 0.329, 0.4427], ["Ti", 0.7953, 0.7907, 0.7297], ["O", 0.8245, 0.897, 0.3015], ["O", 0.6667, 0.3467, 0.8745], ["O", 0.1427, 0.357, 0.3465], ["O", 0.6554, 0.5394, 0.6231], ["O", 0.4898, 0.5875, 0.5039], ["Ti", 0.2655, 0.4371, 0.0066], ["O", 0.9171, 0.7062, 0.7725], ["O", 0.8097, 0.1679, 0.3427], ["Ti", 0.666, 0.7044, 0.9735], ["Ti", 0.2132, 0.8575, 0.815], ["O", 0.129, 0.9959, 0.0519], ["O", 0.7066, 0.7633, 0.1086], ["O", 0.6742, 0.3417, 0.3834], ["Ti", 0.6502, 0.1365, 0.0875], ["Ti", 0.1876, 0.9955, 0.3944], ["O", 0.7559, 0.5844, 0.9692], ["Ti", 0.5177, 0.5048, 0.652], ["O", 0.2955, 0.5603, 0.9269], ["O", 0.2746, 0.2483, 0.5414], ["Ti", 0.8434, 0.5159, 0.0714], ["O", 0.9126, 0.4698, 0.3398], ["O", 0.7434, 0.4625, 0.1748], ["O", 0.2099, 0.8438, 0.4108], ["O", 0.0187, 0.1359, 0.6767], ["Ti", 0.2914, 0.2205, 0.8381], ["Ti", 0.4131, 0.8009, 0.6829], ["O", 0.4403, 0.223, 0.7919], ["O", 0.1082, 0.7756, 0.9317], ["O", 0.7078, 0.5895, 0.3905], ["O", 0.5904, 0.7981, 0.4492], ["O", 0.8594, 0.9281, 0.7113], ["O", 0.3554, 0.7657, 0.8299], ["Ti", 0.7549, 0.4586, 0.3272], ["O", 0.0384, 0.2269, 0.4512], ["Ti", 0.3972, 0.3133, 0.4824], ["Ti", 0.2292, 0.4747, 0.2974], ["O", 0.0849, 0.9368, 0.77], ["O", 0.146, 0.7814, 0.1848], ["O", 0.9172, 0.3438, 0.7959], ["O", 0.4918, 0.3624, 0.5838], ["O", 0.0344, 0.848, 0.5582], ["Ti", 0.0773, 0.8518, 0.0669], ["O", 0.1613, 0.0399, 0.5367], ["Ti", 0.1773, 0.1646, 0.6279], ["B", 0.3956, 0.094, 0.3857], ["O", 0.4839, 0.4705, 0.8098], ["Ti", 0.9446, 0.8942, 0.3947], ["O", 0.3431, 0.4374, 0.4044], ["Ti", 0.6568, 0.1852, 0.37], ["O", 0.9998, 0.7552, 0.3611], ["O", 0.6984, 0.7858, 0.8495], ["O", 0.0923, 0.3958, 0.5395], ["Ti", 0.9, 0.1581, 0.4601], ["O", 0.9915, 0.571, 0.9484], ["O", 0.8279, 0.2344, 0.5715], ["Ti", 0.7904, 0.8824, 0.1509], ["O", 0.3465, 0.7384, 0.5533], ["O", 0.27, 0.9514, 0.9221], ["O", 0.049, 0.9867, 0.3298], ["O", 0.7061, 0.9925, 0.0907], ["O", 0.3627, 0.3346, 0.9509], ["O", 0.935, 0.5829, 0.175], ["O", 0.304, 0.5072, 0.6192], ["B", 0.21, 0.032, 0.9779], ["O", 0.0891, 0.5618, 0.293], ["O", 0.459, 0.1922, 0.4], ["Ti", 0.5577, 0.9382, 0.4976], ["O", 0.4835, 0.6589, 0.7122], ["O", 0.6073, 0.1588, 0.2317], ["O", 0.2303, 0.1425, 0.9561], ["Ti", 0.7947, 0.2853, 0.9141], ["O", 0.6446, 0.0618, 0.4673], ["O", 0.1647, 0.6452, 0.5043], ["Ti", 0.6425, 0.6595, 0.5063], ["O", 0.5175, 0.9049, 0.6438]]}, "structure_after_r2scan": {"lattice_angstrom": [[11.815, -0.217, -0.108], [-0.217, 12.002, 0.322], [-0.108, 0.322, 11.766]], "sites_fractional": [["Ti", 0.1689, 0.448, 0.6601], ["Ti", 0.009, 0.4245, 0.8946], ["B", 0.9742, 0.5376, 0.2732], ["O", 0.1914, 0.3124, 0.7371], ["O", 0.2828, 0.8843, 0.6703], ["Ti", 0.9993, 0.9631, 0.6498], ["O", 0.4381, 0.9961, 0.4217], ["Ti", 0.1395, 0.7212, 0.3299], ["O", 0.2963, 0.1039, 0.3367], ["O", 0.9128, 0.0115, 0.4974], ["O", 0.9228, 0.8588, 0.0798], ["O", 0.7964, 0.1502, 0.8304], ["O", 0.2846, 0.6321, 0.3352], ["Ti", 0.1806, 0.7804, 0.5751], ["O", 0.7451, 0.7509, 0.5945], ["O", 0.7692, 0.2082, 0.0593], ["O", 0.5416, 0.1942, 0.9969], ["O", 0.0733, 0.511, 0.7635], ["O", 0.1546, 0.718, 0.7251], ["Ti", 0.5122, 0.3108, 0.8907], ["O", 0.8864, 0.3849, 0.9982], ["Ti", 0.8887, 0.2008, 0.7211], ["O", 0.2772, 0.4581, 0.1566], ["O", 0.1278, 0.3662, 0.9689], ["O", 0.2564, 0.1121, 0.7301], ["Ti", 0.4259, 0.6132, 0.8596], ["Ti", 0.0449, 0.662, 0.8292], ["Ti", 0.3349, 0.606, 0.487], ["O", 0.5209, 0.6432, 0.9738], ["B", 0.0917, 0.336, 0.4428], ["Ti", 0.7938, 0.7933, 0.7297], ["O", 0.8226, 0.8961, 0.3005], ["O", 0.6684, 0.3448, 0.8698], ["O", 0.1395, 0.36, 0.3409], ["O", 0.6594, 0.5473, 0.6255], ["O", 0.4918, 0.5967, 0.5045], ["Ti", 0.2649, 0.428, 0.0068], ["O", 0.9154, 0.708, 0.7728], ["O", 0.8116, 0.189, 0.3464], ["Ti", 0.6654, 0.7026, 0.976], ["Ti", 0.2211, 0.8522, 0.817], ["O", 0.128, 0.9874, 0.0468], ["O", 0.7034, 0.7567, 0.1132], ["O", 0.6637, 0.3466, 0.3852], ["Ti", 0.6443, 0.1277, 0.0926], ["Ti", 0.1885, 0.9999, 0.3912], ["O", 0.7591, 0.59, 0.9647], ["Ti", 0.5203, 0.5097, 0.6546], ["O", 0.2898, 0.5497, 0.9161], ["O", 0.2767, 0.2524, 0.5356], ["Ti", 0.8423, 0.5128, 0.0679], ["O", 0.9077, 0.4698, 0.3434], ["O", 0.7374, 0.4644, 0.1734], ["O", 0.2107, 0.8503, 0.4095], ["O", 0.0167, 0.1277, 0.681], ["Ti", 0.29, 0.2199, 0.8321], ["Ti", 0.4185, 0.8014, 0.6827], ["O", 0.4399, 0.23, 0.7892], ["O", 0.1097, 0.7682, 0.9319], ["O", 0.7077, 0.5949, 0.3856], ["O", 0.5942, 0.8034, 0.4382], ["O", 0.8617, 0.9309, 0.7108], ["O", 0.3618, 0.763, 0.8327], ["Ti", 0.7488, 0.4644, 0.3279], ["O", 0.0412, 0.2325, 0.4672], ["Ti", 0.4034, 0.3192, 0.4797], ["Ti", 0.2298, 0.4822, 0.2956], ["O", 0.0926, 0.9283, 0.7656], ["O", 0.1449, 0.7809, 0.1838], ["O", 0.9191, 0.3263, 0.8005], ["O", 0.4909, 0.371, 0.5877], ["O", 0.0348, 0.8476, 0.555], ["Ti", 0.0729, 0.8443, 0.062], ["O", 0.1564, 0.0409, 0.5342], ["Ti", 0.172, 0.1666, 0.6179], ["B", 0.4021, 0.0993, 0.3867], ["O", 0.486, 0.4703, 0.8143], ["Ti", 0.9468, 0.8946, 0.3928], ["O", 0.3445, 0.4444, 0.4045], ["Ti", 0.6551, 0.1902, 0.3722], ["O", 0.9965, 0.7563, 0.3605], ["O", 0.6941, 0.7888, 0.8484], ["O", 0.0975, 0.4081, 0.5315], ["Ti", 0.8975, 0.1609, 0.4675], ["O", 0.9933, 0.5624, 0.9492], ["O", 0.8225, 0.2212, 0.5824], ["Ti", 0.7877, 0.8786, 0.1494], ["O", 0.3494, 0.7437, 0.5521], ["O", 0.2733, 0.9484, 0.9219], ["O", 0.0515, 0.9896, 0.3212], ["O", 0.698, 0.986, 0.09], ["O", 0.3612, 0.3304, 0.9524], ["O", 0.9361, 0.5815, 0.1704], ["O", 0.3046, 0.5132, 0.6238], ["B", 0.2123, 0.0252, 0.9746], ["O", 0.0876, 0.5649, 0.2979], ["O", 0.4667, 0.1965, 0.4074], ["Ti", 0.5652, 0.9376, 0.4915], ["O", 0.485, 0.6593, 0.7139], ["O", 0.6033, 0.1508, 0.2367], ["O", 0.234, 0.1364, 0.9534], ["Ti", 0.7902, 0.2759, 0.9191], ["O", 0.656, 0.0631, 0.4696], ["O", 0.1636, 0.6516, 0.5049], ["Ti", 0.6459, 0.6655, 0.4998], ["O", 0.5296, 0.9019, 0.6404]]}, "run_times": ["r²SCAN and HSE06 on the channel's crystal in our DFT code (8 atoms): 8 s on 16 vCPUs (Intel Xeon).", "melt and quench of the insulator on the channel with PET-MAD, 10 runs (283 atoms): 676 to 2,225 s each on 16 vCPUs (AMD EPYC, Intel Xeon).", "r²SCAN relaxation of the stack in our DFT code, 10 runs (379 atoms): 234 to 877 s each on 16 vCPUs (AMD EPYC, Intel Xeon).", "melt, quench and vibrations of the glass with PET-MAD, on its energy's gradient, 6 runs (106 atoms): 3,892 to 4,094 s each on 4 vCPUs (AMD EPYC).", "r²SCAN relaxation of the glass in our DFT code, 6 runs (106 atoms): 137 to 436 s each on 16 vCPUs (AMD EPYC, Intel Xeon).", "levels of the glass in our DFT code, once with HSE06 and twice with dielectric-dependent PBE0, 6 runs (106 atoms): 332 to 733 s each on 16 vCPUs (AMD EPYC, Intel Xeon)."]}